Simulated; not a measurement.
{"formula": "Ag2RhF5", "space_group": "Cmcm", "property": "Bader charges", "method": {"name": "r²SCAN, with Bader's analysis of the density", "program": "our DFT code", "known_error": "In our tests on over 100 crystals, our DFT code's and VASP's mean charges of an element differed by 0.01 e in the median, and by about 0.3 e at most, in perchlorates, where our DFT code's match a calculation with all the electrons."}, "notes": ["A Bader charge is not an oxidation state: in a salt it's usually smaller, and in an alloy it also counts how the atoms share the space.", "Our own script averages the atoms' charges, and gives any maximum of the density on a bond between two like atoms of a non-metal or metalloid to those atoms.", "The remaining notes are on the crystal's structure and ground state.", "r²SCAN puts Cu's and Ag's filled d levels too high, so such a compound's gap is typically 1 to 2 eV too narrow, and can close."], "structure": {"cell": {"a": 3.992, "b": 12.579, "c": 10.176}, "sites": [["Ag", "8f", 0, 0.1298, 0.1046], ["Rh", "4c", 0, 0.838, 0.25], ["F", "4c", 0, 0.3182, 0.25], ["F", "8f", 0, 0.0522, 0.6137], ["F", "8f", 0, 0.2732, 0.6113]], "relaxed_in": "r²SCAN", "starting_structure": "a calculated one from the Alexandria database"}, "values": {"mean_charges_e": {"Ag": 0.79, "Rh": 1.69, "F": -0.65}, "mean_basin_volumes_Å3": {"Ag": 21.2, "Rh": 12.1, "F": 13.7}}, "ground_state": {"method": "r²SCAN", "program": "our DFT code", "energy_above_hull_meV_per_atom": 61, "magnetic_order": "none"}, "notes_on_the_results": {"notes": ["The basins leave out 4% of the cell, where the density is under 0.001 electrons per bohr³."]}, "run_times": {"this_property": ["Our DFT code, r²SCAN single point with Bader charges (16 atoms, 180 k-points): 26 s on 4 vCPUs (AMD EPYC)."]}}